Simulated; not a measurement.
{"formula": "BaUO2(PO4)F", "space_group": "P2_1/c", "property": "electric field gradients and quadrupole couplings", "method": {"name": "r²SCAN", "program": "dft", "known_error": "In our tests on 74 crystals, 83 quadrupole couplings of various elements lay typically 10% from the measured ones, and within 25% four times in five, though small ones can be far off."}, "notes": ["The gradients are for atoms at rest. Vzz is the tensor's principal value of largest size. A coupling is the size of eQVzz/h, for the isotope's tabulated quadrupole moment Q (Stone, IAEA, INDC(NDS)-0833, 2021). A site's number counts its element's sites in the structure's order. The gradients are calculated with harder PAW data than usual, which can change the gradients at elements other than U by about a tenth.", "Spin–orbit coupling is left out, which can move the gradients at and beside U. In our tests it moved some heavy elements' by next to nothing, and Bi's in Bi₂Se₃ by over half.", "The remaining notes are on the crystal's structure and ground state.", "Where empty 5f levels set the gap, that in r²SCAN can be far narrower than a hybrid functional's, and we haven't tested it against measurement.", "With spin–orbit coupling a gap in r²SCAN is usually too narrow, so it needn't be nearer the real one than the gap without."], "caution": "Some of these results are doubtful; see the notes after them.", "values": {"sites": {"Ba": {"Vzz_1e21_V_per_m2": 10.0, "asymmetry": 0.68, "isotope": "137Ba", "quadrupole_coupling_size_MHz": 57.1, "highest_NQR_line_MHz": 30.7}, "U": {"Vzz_1e21_V_per_m2": 96.8, "asymmetry": 0.32, "Vzz_axis": "towards a neighbouring O"}, "P": {"Vzz_1e21_V_per_m2": -2.1, "asymmetry": 0.12}, "O1": {"Vzz_1e21_V_per_m2": 7.65, "asymmetry": 0.13, "isotope": "17O", "quadrupole_coupling_size_MHz": 4.73, "highest_NQR_line_MHz": 1.41}, "O2": {"Vzz_1e21_V_per_m2": 7.63, "asymmetry": 0.2, "isotope": "17O", "quadrupole_coupling_size_MHz": 4.72, "highest_NQR_line_MHz": 1.4}, "O3": {"Vzz_1e21_V_per_m2": 7.86, "asymmetry": 0.31, "isotope": "17O", "quadrupole_coupling_size_MHz": 4.87, "highest_NQR_line_MHz": 1.43}, "O4": {"Vzz_1e21_V_per_m2": 8.21, "asymmetry": 0.15, "isotope": "17O", "quadrupole_coupling_size_MHz": 5.08, "highest_NQR_line_MHz": 1.52}, "O5": {"Vzz_1e21_V_per_m2": 0.99, "asymmetry": 0.99, "isotope": "17O", "quadrupole_coupling_size_MHz": 0.615, "highest_NQR_line_MHz": 0.163}, "O6": {"Vzz_1e21_V_per_m2": 0.88, "asymmetry": 0.3, "isotope": "17O", "quadrupole_coupling_size_MHz": 0.543, "highest_NQR_line_MHz": 0.16}, "F": {"Vzz_1e21_V_per_m2": 5.57, "asymmetry": 0.68}}}, "structure": {"cell": {"a": 6.679, "b": 8.315, "c": 10.913, "beta": 92.6}, "sites": [["Ba", "4e", 0.1678, 0.2299, 0.4917], ["U", "4e", 0.393, 0.6153, 0.2634], ["P", "4e", 0.0908, 0.5378, 0.7338], ["O", "4e", 0.0464, 0.5371, 0.8686], ["O", "4e", 0.0942, 0.5139, 0.3484], ["O", "4e", 0.1483, 0.7075, 0.6893], ["O", "4e", 0.2607, 0.0829, 0.208], ["O", "4e", 0.3867, 0.5264, 0.1139], ["O", "4e", 0.4225, 0.706, 0.4116], ["F", "4e", 0.4424, 0.1586, 0.8225]], "relaxed_in": "r²SCAN", "starting_structure": "a measured one from the Crystallography Open Database"}, "ground_state": {"method": "r²SCAN", "program": "dft", "energy_above_hull_meV_per_atom": 0, "magnetic_order": "none"}, "notes_on_the_results": {"notes": ["Where the asymmetry is near 1, Vzz's sign and axis say little.", "The remaining notes are on the crystal's structure and ground state.", "The ground state's band edges weren't searched for again with spin–orbit coupling, so its gap with that may be too wide."]}, "run_times": {"this_property": ["r²SCAN single point with electric field gradients (40 atoms, 72 k-points, 800 eV cutoff): 2.1 min on 16 vCPUs (AMD EPYC)."]}}